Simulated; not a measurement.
{"formula": "Te", "space_group": "P3_121", "property": "an insulator's quasiparticle gap, as photoemission measures it", "method": {"name": "a repeat of G₀W₀, starting from the crystal as relaxed in r²SCAN+rVV10", "program": "VASP 6.6.1", "settings": {"start": "r²SCAN"}, "as_run": ["G₀W₀ was repeated only on a coarser k-mesh and with the smaller bases, with no estimate of the repeat's own error. The corrections for finer meshes and for the largest basis are our DFT code's in both results, and are unchecked."], "by_quantity": ["band gap, least direct gap: G₀W₀ from r²SCAN"], "the_first_calculation_in_general": "One step of many-body perturbation theory corrects a starting functional's band edges for screened exchange and correlation. Excitons, phonons and spin–orbit coupling, which usually lower absorption edges, are left out. Started from r²SCAN it averaged 0.1 eV above 24 simple solids' measured gaps, and started from HSE06 0.3, scattering by 0.2. From r²SCAN, shallow filled d levels left gaps too narrow, by 1.4 eV in CuCl and 0.5 in ZnO, probably partly because our basis is incomplete. Our DFT code calculates the quasiparticle levels. Our own scripts extrapolate them in plane waves and k-points, interpolate the corrections onto the crystal's denser bands, and for heavy atoms may estimate spin–orbit coupling from its effect in r²SCAN."}, "caution": "Some of these results are doubtful; see the notes after them.", "structure": {"cell": {"a": 4.466, "c": 5.949}, "sites": [["Te", "3a", 0.2649, 0, "1/3"]], "relaxed_in": "r²SCAN+rVV10", "starting_structure": "a measured one from the Crystallography Open Database"}, "values": {"band_gap_by_G₀W₀_from_r²SCAN_in_eV": 0.56, "least_direct_gap_by_G₀W₀_from_r²SCAN_in_eV": 0.59, "excess_of_the_least_direct_gap_over_the_band_gap_by_G₀W₀_from_r²SCAN_in_eV": 0.03}, "notes_on_the_results": {"notes": ["VASP repeated G₀W₀ from r²SCAN on the ground state's structure, with its own PAW files, on 72 k-points. A band edge lies off that mesh, so the two codes are taken to differ there as they do on it. VASP also repeated the runs that extrapolate the basis, up to a cutoff of 260 eV in the screening, on a coarse mesh. The corrections for finer meshes and higher cutoffs are our DFT code's.", "Band gap by G₀W₀: 0.56 eV with VASP's runs in place of those of our DFT code, against 0.51 from our DFT code alone. The least direct gap is 0.59 eV, against 0.54.", "G₀W₀ was repeated only on a coarser k-mesh and with the smaller bases, with no estimate of the repeat's own error. The corrections for finer meshes and for the largest basis are our DFT code's in both results, and are unchecked."]}, "run_times": {"this_calculation": ["VASP, G₀W₀@r²SCAN quasiparticle energies with their ground state, 4 runs (3 atoms): from 41 s (6 k-points, 272 bands, 100 eV screening cutoff) to 8.6 min (72 k-points, 272 bands, 100 eV screening cutoff) on 16 vCPUs, summing to 14 min."]}}